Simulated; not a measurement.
{"formula": "Na3GdBr3Cl3", "space_group": "R3", "property": "Mössbauer parameters", "of": {"nucleus": "155Gd"}, "method": {"name": "r²SCAN+rVV10", "program": "dft", "known_error": "In our tests its isomer shifts missed 17 measured ones by 0.02 mm/s on average, of a range of 0.7."}, "notes": ["The parameters are for atoms at rest. Velocities are for the γ ray of 86.5 keV. The coupling is eQVzz, for the ground level's tabulated quadrupole moment Q of +1270 mb (Stone, IAEA, INDC(NDS)-0833, 2021).", "The isomer shift is against a source in SmPd₃, from the density at the nucleus by a straight line that is fitted to the measured shifts of 17 sites. Thirteen of those sites are in closely related silicides, and none is in an oxide. In our tests on three metals, Vzz was 0.4 to 1.6 times the measured one.", "Spin–orbit coupling is left out, which can move the gradients at and beside Gd. In our tests it moved some heavy elements' by next to nothing, and Bi's in Bi₂Se₃ by over half.", "The gradients are those of the magnetic state, whose order, uneven filling of the orbitals or slight distortion can give a site a gradient or an asymmetry that the structure's symmetry forbids.", "The remaining notes are on the crystal's structure and ground state.", "The gap of a halide in r²SCAN+rVV10 is typically 25 to 35% too narrow, by our tests.", "r²SCAN+rVV10 can choose the wrong magnetic order, or give one to a crystal that really has none."], "caution": "The crystal's structure or ground state is in some doubt; see the notes after the results.", "values": {"sites": {"Gd": {"isomer_shift_mm_per_s": 0.53, "quadrupole_coupling_mm_per_s": 0.49, "Vzz_1e21_V_per_m2": 1.12, "asymmetry": 0, "Vzz_axis": "along c"}}}, "structure": {"cell": {"a": 7.082, "c": 19.182}, "sites": [["Na", "3a", 0, 0, 0], ["Na", "3a", 0, 0, 0.1828], ["Na", "3a", 0, 0, 0.4828], ["Gd", "3a", 0, 0, 0.6866], ["Br", "9b", 0.025, 0.6682, 0.2592], ["Cl", "9b", 0.0313, 0.3396, 0.7576]], "relaxed_in": "r²SCAN+rVV10", "starting_structure": "a calculated one, made by putting other elements into a structure from the Materials Project or the Crystallography Open Database and relaxing it with the learned potential PET-OMat"}, "ground_state": {"method": "r²SCAN+rVV10", "program": "dft", "energy_above_hull_meV_per_atom": 31, "magnetic_order": "ferromagnetic", "kind_of_order_is_decided_in_this_method": false}, "notes_on_the_results": {"notes": ["No hyperfine field is given, since in our tests at Eu and Gd its contact part was 3 to 8 times the whole measured field.", "The remaining notes are on the crystal's structure and ground state.", "The magnetic order is undecided, since the lowest states are too close to rank with confidence. The spins lie 7.1 Å or more apart and hardly couple, so they would be paramagnetic at all but the lowest temperatures."]}, "run_times": {"this_property": ["r²SCAN+rVV10 single point with electric field gradients (10 atoms, 200 k-points, spin-polarised): 43 s on 16 vCPUs (Intel Xeon)."]}}